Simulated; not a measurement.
{"formula": "Ba4CeV3O12", "space_group": "Im-3m", "property": "magnetic ordering temperature, exchange couplings and magnons", "method": {"name": "r²SCAN+U (U = 1 eV on Ce and 1 eV on V) fit to collinear orders' energies, with a classical Monte Carlo", "program": "The DFT code and UppASD 6.0.2", "known_error": "On oxides and fluorides with a U it was mostly too low, and came within a quarter of the measured ordering temperature for 7 of 9 in our first test but only 1 of 11 in a second, where it gave 0.1 to 2 times the measured one, and it was far too high for a ferromagnetic iodide."}, "notes": ["The couplings are from the energies of collinear orders, with the relaxed crystal held. 11 runs were made, in cells of up to 40 atoms. The k-meshes have 32 to 64 points.", "The magnons are from linear spin-wave theory without anisotropy.", "The Curie–Weiss temperature is much rougher than an ordering temperature, and can have the wrong sign where couplings compete.", "A coupling's neighbours are the number of such pairs that an atom of its first site has, on average.", "With the same couplings, quantum spins S would have mean-field and Curie–Weiss temperatures (S + 1)/S times as large as these classical ones.", "With a U the couplings and magnons may still be too strong. Classical spins order too low, which can hide that in the temperature.", "The remaining notes are on the crystal's structure and ground state.", "r²SCAN+U can choose the wrong magnetic order, or give one to a crystal that really has none.", "A U can give moments to a compound with one d electron that really has none, as it does the metal SrVO₃, and VO₂, whose ions really pair."], "values": {"curie_temperature_K": 116, "mean_field_temperature_K": 185, "curie_weiss_temperature_K": 185, "model_keeps_the_order": true, "magnon_bandwidth_meV": 195, "spin_wave_stiffness_meV_Å2": 236, "exchange_stiffness_pJ_per_m": 1.1, "mean_spins_with_what_they_induce_μB": {"V": 1.0}, "chief_couplings": [{"pair": "V–V", "distance_Å": 4.07, "neighbours": 4, "J_meV": 12.2}, {"pair": "V–V", "distance_Å": 5.76, "neighbours": 8, "J_meV": 0.1}, {"pair": "V–V", "distance_Å": 8.14, "neighbours": 4, "J_meV": -0.48}]}, "structure": {"cell": {"a": 8.139}, "sites": [["Ba", "8c", 0.25, 0.25, 0.25], ["Ce", "2a", 0, 0, 0], ["V", "6b", 0, 0.5, 0.5], ["O", "12d", 0.25, 0, 0.5], ["O", "12e", 0.2695, 0, 0]], "relaxed_in": "r²SCAN+U (U = 1 eV on Ce and 1 eV on V)", "starting_structure": "a calculated one from the Alexandria database"}, "ground_state": {"method": "r²SCAN+U", "program": "dft", "energy_above_hull_meV_per_atom": 111, "magnetic_order": "ferromagnetic"}, "notes_on_the_results": {"notes": ["They are fitted to E = −Σ J e·e over pairs of unit vectors, so a positive J favours parallel spins. There are 5 couplings, out to 8.1 Å, which take in those of longer bonds. Of the couplings, 2 are too small to tell from none, and taken as none. The fit misses the energies by 0.15 meV per spin, where those energies span 49 meV per spin.", "All of one atom's couplings add up to: V +47.7 meV.", "In the model this order is stable against every small turn, so no spiral, canting or other order lies lower."]}, "run_times": {"this_property": ["r²SCAN+U single point, 4 runs (spin-polarised): from 14 s (20 atoms, 4×4×4 k-mesh) to 45 s (40 atoms, 32 k-points) on 4 vCPUs (AMD EPYC), summing to 2.0 min.", "r²SCAN+U single point, 7 runs (40 atoms, 32 k-points, spin-polarised): 23 to 69 s each on 16 vCPUs, summing to 4.2 min.", "UppASD, classical Heisenberg Monte Carlo temperature scan with the model's ground state and spin waves (3 spins and 24 couplings per cell, supercells of some thousands of spins): 25 s on 16 vCPUs (AMD EPYC).", "Together these used 82 vCPU-minutes."]}}